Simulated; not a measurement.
{"formula": "RbI", "space_group": "Fm-3m", "property": "the gap in a hybrid made for molecules, with unscreened exchange at long range", "method": {"name": "a long-range corrected hybrid, starting from the crystal as relaxed in r²SCAN+rVV10", "program": "dft", "settings": {"hybrid": "CAM-B3LYP"}, "run_in": "CAM-B3LYP", "as_run": ["The DFT code calculated the crystal as relaxed in r²SCAN+rVV10, with no atom moved, in CAM-B3LYP, which has 19% exact exchange at short range and 65% at long range, with parameters fitted to molecules."], "in_general": "CAM-B3LYP (Yanai et al., 2004) and LC-ωPBE (Vydrov and Scuseria, 2006) lack a crystal's screening. Spin–orbit coupling and zero-point motion are left out. Allowing for those, in our tests CAM-B3LYP's gaps were 1 to 3 eV too wide in semiconductors and main-group oxides, and LC-ωPBE's 4 to 5, reaching 5 and 7 with partly filled d shells. CAM-B3LYP was within about 1 eV in alkali halides and alkaline-earth fluorides. The DFT code gives the levels and the moments. Our own scripts find the band edges, taking levels between the k-mesh's points from a like hybrid of shorter range.", "caveats": ["Spin–orbit coupling, which is left out, may narrow this gap. In our tests on 207 iodides, pooled over methods from PBE and r²SCAN to hybrids and G₀W₀, it took 0.2 eV off the gap in the median, and up to 0.5."]}, "notes": ["The DFT code calculated the crystal as relaxed in r²SCAN+rVV10, with no atom moved, in CAM-B3LYP, which has 19% exact exchange at short range and 65% at long range, with parameters fitted to molecules."], "values": {"band_gap_by_CAM-B3LYP_in_eV": 7.6}, "structure": {"cell": {"a": 7.303}, "sites": [["Rb", "4a", 0, 0, 0], ["I", "4b", 0.5, 0.5, 0.5]], "relaxed_in": "r²SCAN+rVV10", "starting_structure": "a measured one from the Crystallography Open Database"}, "notes_on_the_results": {"notes": ["Band gap (CAM-B3LYP): 7.60 eV, direct, at Γ. Spin–orbit coupling, which is left out, may narrow this gap. In our tests on 207 iodides, pooled over methods from PBE and r²SCAN to hybrids and G₀W₀, it took 0.2 eV off the gap in the median, and up to 0.5. r²SCAN+rVV10's own gap is 4.43 eV, and direct."]}, "run_times": {"this_calculation": ["CAM-B3LYP single point (2 atoms, 4×4×4 k-mesh): 4 s on 16 vCPUs (Intel Xeon)."]}}